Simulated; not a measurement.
{"formula": "HfGeS3", "space_group": "Pnma", "property": "infrared spectrum", "method": {"name": "r²SCAN+rVV10, from the harmonic vibrations at Γ and the Born charges, with the response to a field in r²SCAN", "program": "dft", "known_error": "In our tests of r²SCAN on 200 measured infrared and Raman lines of 41 crystals, half of the frequencies were within 1.6% and nine in ten within 7%, soft ones worst, but no intensity was compared with a measurement."}, "notes": ["By symmetry, the optical modes are 10Ag + 5B1g + 10B2g + 5B3g, seen in Raman spectra alone; 9B1u + 4B2u + 9B3u, seen in infrared spectra alone; and 5Au, seen in neither.", "Only a few kinds of bond are examined in naming a mode's motion, so it may also stretch others.", "The lines are at their harmonic, transverse frequencies. Stability away from Γ wasn't calculated. Intensities are areas, averaged over directions and for a mole of the formula as it's written. A relative one has the largest as 100, and is null where symmetry forbids the line. Brackets give the direction of the field that is absorbed. Only the main shares of the kinetic energy are given.", "The values leave out spin–orbit coupling.", "The remaining notes are on the crystal's structure and ground state.", "The gap in r²SCAN+rVV10 is typically 20 to 30% too narrow, by our tests."], "structure": {"cell": {"a": 9.286, "b": 3.609, "c": 13.719}, "sites": [["Hf", "4c", 0.1568, 0.25, 0.05], ["Ge", "4c", 0.0659, 0.25, 0.659], ["S", "4c", 0.0151, 0.25, 0.8905], ["S", "4c", 0.171, 0.25, 0.4938], ["S", "4c", 0.2779, 0.25, 0.2139]], "relaxed_in": "r²SCAN+rVV10", "starting_structure": "a calculated one from the Alexandria database"}, "values": {"infrared_active_lines": 22, "strongest_line_cm-1": 182, "its_intensity_km_per_mol": 1030, "total_intensity_km_per_mol": 2134, "highest_polar_longitudinal_frequency_cm-1": 346, "lines": [{"frequency_cm-1": 28, "symmetry": "B1u (∥ c)", "relative_intensity": 0, "raman_active": false, "kinetic_energy": "Hf 50%, S 26%, Ge 24%"}, {"frequency_cm-1": 28, "symmetry": "Au", "relative_intensity": null, "raman_active": false, "kinetic_energy": "Hf 57%, S 25%, Ge 18%"}, {"frequency_cm-1": 39, "symmetry": "B3u (∥ a)", "relative_intensity": 0, "raman_active": false, "kinetic_energy": "Ge 66%, S 25%"}, {"frequency_cm-1": 43, "symmetry": "Ag", "relative_intensity": null, "raman_active": true, "kinetic_energy": "Ge 59%, S 30%"}, {"frequency_cm-1": 45, "symmetry": "B2g", "relative_intensity": null, "raman_active": true, "kinetic_energy": "Hf 37%, Ge 34%, S 29%"}, {"frequency_cm-1": 52, "symmetry": "B1u (∥ c)", "relative_intensity": 1, "raman_active": false, "kinetic_energy": "Ge 51%, Hf 26%, S 23%"}, {"frequency_cm-1": 57, "symmetry": "B3u (∥ a)", "relative_intensity": 0, "raman_active": false, "kinetic_energy": "Hf 69%, S 20%"}, {"frequency_cm-1": 57, "symmetry": "B1g", "relative_intensity": null, "raman_active": true, "kinetic_energy": "Hf 56%, Ge 27%, S 17%"}, {"frequency_cm-1": 59, "symmetry": "B2g", "relative_intensity": null, "raman_active": true, "kinetic_energy": "Hf 49%, Ge 37%"}, {"frequency_cm-1": 60, "symmetry": "Ag", "relative_intensity": null, "raman_active": true, "kinetic_energy": "Hf 75%"}, {"frequency_cm-1": 60, "symmetry": "B3g", "relative_intensity": null, "raman_active": true, "kinetic_energy": "Hf 61%, Ge 24%"}, {"frequency_cm-1": 78, "symmetry": "Au", "relative_intensity": null, "raman_active": false, "kinetic_energy": "Ge 58%, Hf 29%"}, {"frequency_cm-1": 78, "symmetry": "B2u (∥ b)", "relative_intensity": 3, "raman_active": false, "kinetic_energy": "Ge 54%, Hf 35%"}, {"frequency_cm-1": 82, "symmetry": "B1g", "relative_intensity": null, "raman_active": true, "kinetic_energy": "Ge 53%, Hf 37%"}, {"frequency_cm-1": 82, "symmetry": "B3g", "relative_intensity": null, "raman_active": true, "kinetic_energy": "Ge 56%, Hf 33%"}, {"frequency_cm-1": 85, "symmetry": "Ag", "relative_intensity": null, "raman_active": true, "kinetic_energy": "Ge 46%, Hf 34%, S 20%"}, {"frequency_cm-1": 95, "symmetry": "B2g", "relative_intensity": null, "raman_active": true, "kinetic_energy": "Ge 52%, Hf 27%, S 21%"}, {"frequency_cm-1": 136, "symmetry": "B3u (∥ a)", "relative_intensity": 0, "raman_active": false, "kinetic_energy": "Ge 54%, Hf 28%, S 18%"}, {"frequency_cm-1": 137, "symmetry": "B1u (∥ c)", "relative_intensity": 0, "raman_active": false, "kinetic_energy": "Ge 54%, Hf 27%, S 19%"}, {"frequency_cm-1": 146, "symmetry": "B2g", "relative_intensity": null, "raman_active": true, "kinetic_energy": "Hf 55%, Ge 27%, S 18%"}, {"frequency_cm-1": 151, "symmetry": "Ag", "relative_intensity": null, "raman_active": true, "kinetic_energy": "Hf 48%, Ge 34%, S 18%"}, {"frequency_cm-1": 182, "symmetry": "Au", "relative_intensity": null, "raman_active": false, "kinetic_energy": "S 81%", "motion": "stretches Hf–S"}, {"frequency_cm-1": 182, "symmetry": "B2u (∥ b)", "relative_intensity": 100, "raman_active": false, "kinetic_energy": "S 78%", "motion": "stretches Hf–S"}, {"frequency_cm-1": 205, "symmetry": "B1g", "relative_intensity": null, "raman_active": true, "kinetic_energy": "S 90%", "motion": "stretches Hf–S"}, {"frequency_cm-1": 205, "symmetry": "B3g", "relative_intensity": null, "raman_active": true, "kinetic_energy": "S 92%", "motion": "stretches Hf–S"}, {"frequency_cm-1": 223, "symmetry": "B3u (∥ a)", "relative_intensity": 9, "raman_active": false, "kinetic_energy": "S 83%", "motion": "stretches Ge–S"}, {"frequency_cm-1": 226, "symmetry": "B1u (∥ c)", "relative_intensity": 15, "raman_active": false, "kinetic_energy": "S 79%", "motion": "stretches Ge–S"}, {"frequency_cm-1": 230, "symmetry": "B2u (∥ b)", "relative_intensity": 11, "raman_active": false, "kinetic_energy": "S 85%, Ge 15%", "motion": "stretches Ge–S"}, {"frequency_cm-1": 230, "symmetry": "Au", "relative_intensity": null, "raman_active": false, "kinetic_energy": "S 82%, Ge 18%", "motion": "stretches Ge–S"}, {"frequency_cm-1": 231, "symmetry": "B1g", "relative_intensity": null, "raman_active": true, "kinetic_energy": "S 85%, Ge 15%", "motion": "stretches Ge–S"}, {"frequency_cm-1": 232, "symmetry": "B3g", "relative_intensity": null, "raman_active": true, "kinetic_energy": "S 83%, Ge 17%", "motion": "stretches Ge–S"}, {"frequency_cm-1": 237, "symmetry": "Ag", "relative_intensity": null, "raman_active": true, "kinetic_energy": "S 87%", "motion": "stretches Ge–S"}, {"frequency_cm-1": 247, "symmetry": "B2g", "relative_intensity": null, "raman_active": true, "kinetic_energy": "S 87%", "motion": "stretches Ge–S"}, {"frequency_cm-1": 253, "symmetry": "B1u (∥ c)", "relative_intensity": 6, "raman_active": false, "kinetic_energy": "S 81%", "motion": "stretches Hf–S"}, {"frequency_cm-1": 255, "symmetry": "Au", "relative_intensity": null, "raman_active": false, "kinetic_energy": "S 99%", "motion": "stretches Hf–S"}, {"frequency_cm-1": 256, "symmetry": "B2u (∥ b)", "relative_intensity": 3, "raman_active": false, "kinetic_energy": "S 99%", "motion": "stretches Hf–S"}, {"frequency_cm-1": 262, "symmetry": "B3u (∥ a)", "relative_intensity": 43, "raman_active": false, "kinetic_energy": "S 78%", "motion": "stretches Hf–S"}, {"frequency_cm-1": 264, "symmetry": "B2g", "relative_intensity": null, "raman_active": true, "kinetic_energy": "S 86%", "motion": "stretches Hf–S"}, {"frequency_cm-1": 265, "symmetry": "B3g", "relative_intensity": null, "raman_active": true, "kinetic_energy": "S 99%", "motion": "stretches Hf–S"}, {"frequency_cm-1": 266, "symmetry": "B1g", "relative_intensity": null, "raman_active": true, "kinetic_energy": "S 99%", "motion": "stretches Hf–S"}, {"frequency_cm-1": 268, "symmetry": "Ag", "relative_intensity": null, "raman_active": true, "kinetic_energy": "S 89%", "motion": "stretches Hf–S"}, {"frequency_cm-1": 286, "symmetry": "B3u (∥ a)", "relative_intensity": 1, "raman_active": false, "kinetic_energy": "S 99%", "motion": "stretches Hf–S"}, {"frequency_cm-1": 287, "symmetry": "Ag", "relative_intensity": null, "raman_active": true, "kinetic_energy": "S 82%, Ge 15%"}, {"frequency_cm-1": 289, "symmetry": "B2g", "relative_intensity": null, "raman_active": true, "kinetic_energy": "S 80%, Ge 18%", "motion": "stretches Ge–S and Hf–S"}, {"frequency_cm-1": 301, "symmetry": "B1u (∥ c)", "relative_intensity": 3, "raman_active": false, "kinetic_energy": "S 84%", "motion": "stretches Hf–S"}, {"frequency_cm-1": 303, "symmetry": "Ag", "relative_intensity": null, "raman_active": true, "kinetic_energy": "S 86%", "motion": "stretches Hf–S"}, {"frequency_cm-1": 304, "symmetry": "B1u (∥ c)", "relative_intensity": 5, "raman_active": false, "kinetic_energy": "S 83%, Hf 15%", "motion": "stretches Hf–S"}, {"frequency_cm-1": 305, "symmetry": "B3u (∥ a)", "relative_intensity": 1, "raman_active": false, "kinetic_energy": "S 78%, Ge 15%", "motion": "stretches Ge–S and Hf–S"}, {"frequency_cm-1": 320, "symmetry": "B1u (∥ c)", "relative_intensity": 6, "raman_active": false, "kinetic_energy": "S 79%, Ge 18%", "motion": "stretches Ge–S"}, {"frequency_cm-1": 323, "symmetry": "B2g", "relative_intensity": null, "raman_active": true, "kinetic_energy": "S 90%", "motion": "stretches Hf–S"}, {"frequency_cm-1": 326, "symmetry": "Ag", "relative_intensity": null, "raman_active": true, "kinetic_energy": "S 80%"}, {"frequency_cm-1": 327, "symmetry": "B2g", "relative_intensity": null, "raman_active": true, "kinetic_energy": "S 80%, Ge 17%", "motion": "stretches Ge–S and Hf–S"}, {"frequency_cm-1": 332, "symmetry": "B3u (∥ a)", "relative_intensity": 0, "raman_active": false, "kinetic_energy": "S 76%", "motion": "stretches Hf–S"}, {"frequency_cm-1": 339, "symmetry": "B1u (∥ c)", "relative_intensity": 0, "raman_active": false, "kinetic_energy": "S 97%", "motion": "stretches Hf–S"}, {"frequency_cm-1": 342, "symmetry": "B2g", "relative_intensity": null, "raman_active": true, "kinetic_energy": "S 95%", "motion": "stretches Hf–S"}, {"frequency_cm-1": 345, "symmetry": "Ag", "relative_intensity": null, "raman_active": true, "kinetic_energy": "S 99%", "motion": "stretches Hf–S"}, {"frequency_cm-1": 345, "symmetry": "B3u (∥ a)", "relative_intensity": 0, "raman_active": false, "kinetic_energy": "S 95%", "motion": "stretches Hf–S"}]}, "ground_state": {"method": "r²SCAN+rVV10", "program": "dft", "energy_above_hull_meV_per_atom": 5, "magnetic_order": "none"}, "notes_on_the_results": {"notes": ["The Born charges, as means over directions and each element's atoms, are 4.60 for Hf, 2.09 for Ge and −2.23 for S. A line's dipole needn't follow from the mean Born charges, since their principal values run from 2.02 to 6.50 for Hf, from 1.37 to 2.72 for Ge and from −3.35 to −0.99 for S."]}, "run_times": {"this_property": ["r²SCAN+rVV10 finite-difference Γ-point phonons with their ground state (20 atoms, 60 k-points): 6.4 min on 16 vCPUs (Intel Xeon).", "r²SCAN DFPT permittivity and Born charges with their ground state (20 atoms, 60 k-points, further k-points of its own for the field's response): 2.4 min on 16 vCPUs (AMD EPYC).", "Together these used 2.4 vCPU-hours."]}}